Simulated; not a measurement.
{"formula": "La2YCoBi", "space_group": "P4/mmm", "property": "magnetic ground state among collinear orders", "method": {"name": "r²SCAN+rVV10", "program": "dft", "known_error": "On metals of V to Ni other than oxides and halides in our tests, it told rightly whether a magnet has a net moment or is an antiferromagnet in 82 of 96, made strong magnets' net moments 14% too large on average, and gave moments to 13 of 22 that have no magnetic order. Its competing phases and elements may have used any of our builds. Put on one zero, their energies agreed within 0.13 meV per atom in nine of ten, but about one magnetic run in fifty ended in another state."}, "notes": ["The values leave out spin–orbit coupling.", "r²SCAN puts the magnetic metals Cr, Fe and Co too low in energy beside many of their compounds, so one that has been made can seem unstable, most of all where that element is among its competing phases."], "values": {"magnetic_order": "none", "kind_of_order_is_decided_in_this_method": true, "net_moment_μB_per_formula_unit": 0.0}, "structure": {"cell": {"a": 5.057, "c": 5.54}, "sites": [["La", "2e", 0, 0.5, 0.5], ["Y", "1a", 0, 0, 0], ["Co", "1b", 0, 0, 0.5], ["Bi", "1c", 0.5, 0.5, 0]], "relaxed_in": "r²SCAN+rVV10", "starting_structure": "a calculated one from the Alexandria database"}, "ground_state": {"method": "r²SCAN+rVV10", "program": "dft", "energy_above_hull_meV_per_atom": 91}, "notes_on_the_results": {"notes": ["Weak moments appear on a coarse mesh of k-points, but not on the finest."]}}